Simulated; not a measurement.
{"formula": "RbCaBi", "space_group": "P4/nmm", "property": "relaxed structure and formation energy", "method": {"name": "r²SCAN+rVV10", "program": "our DFT code", "known_error": "On compounds with a large volume per atom in our tests, it missed measured formation enthalpies by 0.06 eV per atom and volumes by 1.7% on average. Its competing phases and elements may have used any of our builds. Put on one zero, their energies agreed within 0.13 meV per atom in nine of ten, but about one magnetic run in fifty ended in another state."}, "notes": ["A learned potential took the relaxation's first steps, and DFT finished it. No distortion of lower symmetry was looked for, except any that an order of spins or orbitals brings, so the crystal may be unstable against one.", "The values with spin–orbit coupling rest on a further run, with no atom moved. All the others leave it out. In our tests on six compounds, our DFT code and VASP differed by 0.01 eV per atom on average in the coupling's effect on the formation energy.", "The hull is built from a list of measured and predicted phases of these elements, in the same method. Most of those were relaxed by a learned potential and then loosely by DFT, which in a few left the potential's cell as it was.", "Without spin–orbit coupling, which lowers free atoms of Tl, Pb, Bi and Po, the cohesive energy is too high.", "The formation energy is relative to bcc Rb, fcc Ca and rhombohedral Bi.", "Our list of phases has no other structure of this formula, so none was compared.", "Without spin–orbit coupling, the gap in r²SCAN+rVV10 of a compound of Pb, Bi or Po can be far wider than the real one, as it is in PbTe and Bi₂Te₃.", "With spin–orbit coupling a gap in r²SCAN+rVV10 is usually too narrow, so it needn't be nearer the real one than the gap without."], "values": {"formation_energy_eV_per_atom": -0.883, "energy_above_hull_meV_per_atom": 0, "cohesive_energy_eV_per_atom": 2.75, "band_gap_eV": 1.41, "gap_is_direct": false, "least_direct_gap_eV": 1.56, "density_g_per_cm3": 4.4, "volume_Å3_per_atom": 42.04, "magnetic_order": "none", "formation_energy_with_spin_orbit_eV_per_atom": -0.864, "band_gap_with_spin_orbit_eV": 1.11, "least_direct_gap_with_spin_orbit_eV": 1.16, "dimensions_of_bonding": 3, "is_polar": false, "nearest_neighbours_Å": {"Ca–Bi": 3.21, "Rb–Bi": 3.74}, "neighbours": {"Rb": "5 Bi (1 at 3.74 and 4 at 4.08 Å), 4 Ca at 4.13 Å and 4 Rb at 4.49 Å [1 more Bi at 4.84 Å]", "Ca": "4 Bi at 3.21 Å, 4 Ca at 3.83 Å and 4 Rb at 4.13 Å", "Bi": "4 Ca at 3.21 Å and 5 Rb (1 at 3.74 and 4 at 4.08 Å) [1 more Rb at 4.84 Å]"}, "lowest_mixture_of_other_formulas": [{"formula": "Ca3Bi2", "space_group": "Pnma", "share_of_atoms": 0.556, "formation_energy_eV_per_atom": -1.056, "structure_is_from": "our own calculations"}, {"formula": "Rb3Bi", "space_group": "Fm-3m", "share_of_atoms": 0.444, "formation_energy_eV_per_atom": -0.48, "structure_is_from": "the Materials Project"}], "energy_above_that_mixture_meV_per_atom": -83}, "structure": {"origin_choice": 2, "cell": {"a": 5.421, "c": 8.583}, "sites": [["Rb", "2c", 0.25, 0.25, 0.3636], ["Ca", "2a", 0.75, 0.25, 0], ["Bi", "2c", 0.25, 0.25, 0.7991]], "relaxed_in": "r²SCAN+rVV10", "before_relaxation": {"source": "a calculated one, made by putting other elements into a structure from the Materials Project or the Crystallography Open Database and relaxing it with the learned potential PET-OMat", "space_group": "P4/nmm", "origin_choice": 2, "cell": {"a": 5.499, "c": 8.744}, "sites": [["Rb", "2c", 0.25, 0.25, 0.3614], ["Ca", "2a", 0.75, 0.25, 0], ["Bi", "2c", 0.25, 0.25, 0.7994]]}}, "notes_on_the_results": {"notes": ["The relaxed crystal is itself among the listed phases, one built by analogy with a form of RbCaSb.", "No moments survive from a start with parallel spins.", "The band gap is indirect, from a point near k = (0.24, 0.24, 0.44) to Γ. The least direct gap lies at Γ. Here k is in the reciprocal axes of the conventional cell."]}, "run_times": {"relaxation_and_ground_state": ["The learned potential PET-MAD, first guess at the structure, which DFT may not use (6 atoms): 11 s on 4 vCPUs (AMD EPYC).", "Our DFT code, r²SCAN+rVV10 single point, 2 runs (6 atoms, 36 k-points): 4 s and 5 s (spin-polarised) on 4 vCPUs (AMD EPYC 9R45).", "Our DFT code, r²SCAN+rVV10 relaxation, 2 runs (6 atoms): 6 s (150 k-points, 2 steps) and 9 s (36 k-points, 6 steps) on 4 vCPUs (Intel Xeon 6975P-C).", "Our DFT code, r²SCAN+rVV10 single point with band energies, 3 runs (6 atoms, 36 k-points): from 4 s (bands at 10 k-points) to 7 s (bands at 44 k-points) on 4 vCPUs, summing to 16 s.", "Our DFT code, r²SCAN+rVV10+SOC single point with band energies, 2 runs (6 atoms, 36 k-points): 10 s (with a search for the band edges over many further k-points) and 13 s (bands at 12 k-points) on 4 vCPUs (Intel Xeon 6975P-C).", "Together these used 4.9 vCPU-minutes."]}}